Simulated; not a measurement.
{"case": "Ge in place of Si at the interface of SiO₂ on Si(111), graded model", "method": "The results below are calculated by density functional theory, and not measured. Each follows the name of its functional. The learned potential PET-MAD relaxed 268 starting structures. From its lowest, r²SCAN in our DFT code (PAW, 500 eV, Gaussian smearing of 0.1 eV) relaxed 15 to 0.02 eV/Å on a shifted 3×3 k-mesh, and gave the listed sites' values on 6×6. The slab has a dipole correction. Its two ends are held, at the distance that PET-MAD's relaxation or else the clean cell gave, unless r²SCAN's stress across it was over 0.3 GPa and so reset that. HSE06, also in our DFT code, ran on the whole cell at r²SCAN's structures. Its value is its difference from r²SCAN on 3×3, added to r²SCAN's. Taking that on 2×2 instead moves the energies and shifts that are given by up to 0.01 eV. For the lower density, only each region's lowest site, and any undistorted rival of a distorted one, were relaxed again by r²SCAN in a wider cell, with spin where they had it and values on 3×3. The meshes leave a change of under about 0.03 eV between the densities unresolved. A site has spin only where a moment is given. Nothing has spin–orbit coupling.", "check_against_measurements": "This method failed its check against measurements: at Si/SiO₂, r²SCAN missed six segregation energies from silicon's interior by 0.46 eV (root mean square), binding all five donors and acceptors 0.4 to 0.5 eV too weakly, and HSE06 did no better. Four energies that involve the oxide's interior put the dopant 2.5 to 4.6 eV too high there, and five potential steps missed measured changes in the band offset, mostly at unknown densities of dopant, by 1.06 eV, against 0.64 eV for guessing no change. No measurement tested the offsets themselves, which site is lowest, or any interface but SiO₂ on Si and on SiC.", "numerical_checks": "In 13 cases at insulators, r²SCAN single points in VASP came within 0.06 eV of our DFT code's for one segregation energy each and any shift, and a finer k-mesh moved those by up to 0.03 eV. A longer search found one lower site for that energy, of N by 0.18 eV, and a form of Se in Si that only a dense sheet can take.", "limits": "This is one ordered interface at 0 K, with one dopant atom in each cell. It has no steps, dislocations, vacancies, clusters or second phases, which can dominate a real sample, and nothing tests whether so much of the dopant would dissolve.", "interface": "Calculated figures here are r²SCAN's, unless another method is named. The slab has 31 Å of Si(111), at r²SCAN's lattice constant (a = 5.444 Å), under 14 Å of SiO₂. The oxide is one small network of SiO₄ tetrahedra, of about 2.1 g/cm³ on average, which stands in for the glass but repeats with the cell. The middle of its widest cage is about 3.1 Å from the nearest atom. No bond dangles, and hydrogen closes both outer faces. The cell has four Si atoms that bond both to O and to the semiconductor, with which they are counted. They lie over 2.3 Å of height, and of them two have one O neighbour and two have three O neighbours. One O atom bridges two of them. It is from 256 networks that were annealed by switching bonds under a model of springs. Of the denser ones with this bonding, the learned potential PET-MAD picked and annealed four of low energy, and r²SCAN's energies chose among those. A real interface has many local structures, and this is only one. It was relaxed in r²SCAN with its top free, and its outer atoms at both ends are held from then on. Two dozen coolings of 3 ps with PET-MAD, which began at 700 to 1900 K, all returned to it.", "definitions": "The segregation energy is that of the cell with Ge on the lowest site found at the interface, less that with it on the lowest found in one side's interior, both in place of Si. It is negative where the dopant prefers the interface, which reaches from about 3.8 Å under the boundary to 3.1 Å over it. The boundary is the height at which Si, below, meets SiO₂. The energies in sites count from that lowest site at the interface. Every cell is neutral and has one dopant, so in an interior too the dopants form a sheet. Its carriers can pass to the other side, 1 to 2 nm away, so that reference isn't a bulk crystal's at a set Fermi level. The shift, or potential step, is the rise that the dopant gives to the bands of SiO₂ against those of Si, from the electrostatic potential at each side's deep atoms. Ge was also tried in place of O or as an interstitial, with DFT only where the potential put that near the lowest. Sites that replace different atoms are compared at the chemical potentials that the crystals Si and SiO₂ set, which is the oxygen-poor limit, with silica or germania in the quartz form.", "dopant_density_in_1e14_per_cm2": 1.95, "segregation_energy_eV": {"from the interior of Si": {"r2SCAN": -0.04, "HSE06": -0.03}, "from the interior of SiO₂": {"r2SCAN": null, "HSE06": null}}, "potential_step_eV": {"r2SCAN": -0.02, "HSE06": -0.02}, "lowest_site_at_the_interface": {"relaxed_in": "r2SCAN", "place": "the third atomic layer of Si", "sort": "in place of Si", "height_over_the_boundary_A": -2.6, "neighbours": "4 Si at 2.38 to 2.41 Å", "replaces_atom": 5}, "partition_energy_eV": {"inside SiO₂ less inside Si": {"r2SCAN": null, "HSE06": null}}, "at_a_lower_density_in_r2SCAN": {"dopant_density_in_1e14_per_cm2": 0.49, "segregation_energy_eV": {"from the interior of Si": -0.04, "from the interior of SiO₂": null}, "potential_step_eV": -0.01, "neighbours_at_the_interface": "4 Si at 2.39 to 2.41 Å"}, "sites": [{"relaxed_in": "r2SCAN", "place": "the interior of Si", "sort": "in place of Si", "height_over_the_boundary_A": -14.4, "neighbours": "4 Si at 2.39 Å", "replaces_atom": 33, "counts_as_the_interface": false, "energy_eV": {"r2SCAN": 0.04, "HSE06": 0.03}}, {"relaxed_in": "r2SCAN", "place": "the sixth atomic layer of Si", "sort": "in place of Si", "height_over_the_boundary_A": -8.1, "neighbours": "4 Si at 2.39 Å", "replaces_atom": 17, "counts_as_the_interface": false, "energy_eV": {"r2SCAN": 0.04}}, {"relaxed_in": "r2SCAN", "place": "the third atomic layer of Si", "sort": "in place of Si", "height_over_the_boundary_A": -2.6, "neighbours": "4 Si at 2.38 to 2.41 Å", "replaces_atom": 8, "counts_as_the_interface": true, "energy_eV": {"r2SCAN": 0.02}, "potential_step_eV": {"r2SCAN": -0.02}}, {"relaxed_in": "r2SCAN", "place": "the third atomic layer of Si", "sort": "in place of Si", "height_over_the_boundary_A": -2.6, "neighbours": "4 Si at 2.38 to 2.41 Å", "replaces_atom": 5, "counts_as_the_interface": true, "energy_eV": {"r2SCAN": 0.0, "HSE06": 0.0}, "potential_step_eV": {"r2SCAN": -0.02, "HSE06": -0.02}}, {"relaxed_in": "r2SCAN", "place": "the third atomic layer of Si", "sort": "in place of Si", "height_over_the_boundary_A": -2.6, "neighbours": "4 Si at 2.38 to 2.42 Å", "replaces_atom": 7, "counts_as_the_interface": true, "energy_eV": {"r2SCAN": 0.0, "HSE06": 0.0}, "potential_step_eV": {"r2SCAN": -0.01, "HSE06": -0.01}}, {"relaxed_in": "r2SCAN", "place": "the first atomic layer of Si", "sort": "in place of Si", "height_over_the_boundary_A": -1.9, "neighbours": "1 O at 1.81 Å and 3 Si at 2.39 to 2.41 Å", "replaces_atom": 85, "counts_as_the_interface": true, "energy_eV": {"r2SCAN": 0.79}, "potential_step_eV": {"r2SCAN": 0.24}}, {"relaxed_in": "r2SCAN", "place": "the second atomic layer of Si", "sort": "in place of Si", "height_over_the_boundary_A": -1.8, "neighbours": "4 Si at 2.37 to 2.40 Å", "replaces_atom": 93, "counts_as_the_interface": true, "energy_eV": {"r2SCAN": 0.03}, "potential_step_eV": {"r2SCAN": -0.05}}, {"relaxed_in": "r2SCAN", "place": "the interior of SiO₂", "sort": "in place of Si", "height_over_the_boundary_A": 5.9, "neighbours": "4 O at 1.72 to 1.75 Å", "replaces_atom": 4, "counts_as_the_interface": false, "energy_eV": {"r2SCAN": 3.91}}, {"relaxed_in": "r2SCAN", "place": "the interior of SiO₂", "sort": "in place of O", "height_over_the_boundary_A": 6.3, "neighbours": "2 Si at 2.35 to 2.40 Å", "replaces_atom": 113, "moved_off_that_site_A": 1.1, "counts_as_the_interface": false, "energy_eV": {"r2SCAN": 2.89}}, {"relaxed_in": "r2SCAN", "place": "the interior of SiO₂", "sort": "in place of Si", "height_over_the_boundary_A": 6.5, "neighbours": "4 O at 1.72 to 1.75 Å", "replaces_atom": 89, "counts_as_the_interface": false, "energy_eV": {"r2SCAN": 3.89, "HSE06": 3.81}}, {"relaxed_in": "r2SCAN", "place": "the interior of SiO₂", "sort": "in place of O", "height_over_the_boundary_A": 8.8, "neighbours": "2 Si at 2.44 Å", "replaces_atom": 126, "moved_off_that_site_A": 1.1, "largest_move_of_another_atom_A": 0.7, "counts_as_the_interface": false, "energy_eV": {"r2SCAN": 2.8}, "raises_the_upper_ends_levels_against_the_lowers_by_eV": {"r2SCAN": -0.35}}], "change_in_an_electrons_potential_energy": {"about": "In r²SCAN, with the dopant on that lowest site: the median over the other atoms in slices of 4 Å, against the deep atoms of Si.", "height_over_the_boundary_A": [-31, -26, -22, -18, -14, -9, -5, -2, 2, 6, 9, 13], "eV": [0.0, 0.0, 0.0, 0.0, 0.0, 0.0, -0.01, -0.02, -0.02, -0.02, -0.02, -0.02]}, "why_null": ["For r²SCAN's segregation energy from SiO₂, HSE06's segregation energy from SiO₂, r²SCAN's partition energy, HSE06's partition energy and the lower density's energy from SiO₂: such values for the interior of SiO₂ missed measurements by 2.5 eV or more, so the calculated energies in the oxide are given only in sites."], "structures": {"about": "Cartesian positions in Å, both relaxed in r²SCAN. The doped one has the lowest site at the interface, and began from PET-MAD's relaxed structure. Atoms count from 1.", "cell": [[7.6995, 0.0, 0.0], [-3.8497, 6.668, 0.0], [0.0, 0.0, 60.2176]], "boundary_z": 38.9, "held_atoms": [73, 74, 75, 76, 77, 78, 79, 80, 81, 82, 83, 84, 88, 96, 98, 102, 103, 104, 105, 108, 119, 133, 134, 135], "clean": ["Si 3.789 2.244 37.041", "Si -1.295 5.736 52.048", "Si -1.685 6.192 42.658", "Si 0.857 3.783 44.767", "Si 0.052 4.453 36.279", "Si 3.838 4.460 36.265", "Si 5.787 1.191 36.308", "Si 1.938 1.031 36.270", "Si 0.026 4.449 33.906", "Si 3.858 4.452 33.897", "Si 5.790 1.135 33.926", "Si 1.940 1.076 33.901", "Si 3.856 2.221 33.125", "Si 1.939 5.578 33.122", "Si -1.907 5.536 33.100", "Si 0.024 2.221 33.125", "Si 3.861 2.222 30.768", "Si 1.938 5.566 30.765", "Si -1.909 5.547 30.750", "Si 0.017 2.223 30.769", "Si 0.015 0.002 29.978", "Si 1.938 3.340 29.984", "Si -1.912 3.325 29.975", "Si 3.861 0.002 29.975", "Si 0.012 0.001 27.621", "Si 1.936 3.336 27.625", "Si -1.913 3.329 27.619", "Si 3.861 0.001 27.619", "Si 0.010 4.445 26.836", "Si 3.861 4.446 26.837", "Si 5.786 1.109 26.831", "Si 1.935 1.114 26.836", "Si 0.009 4.445 24.479", "Si 3.859 4.445 24.479", "Si 5.784 1.110 24.475", "Si 1.934 1.113 24.479", "Si 3.859 2.223 23.692", "Si 1.934 5.556 23.692", "Si -1.916 5.558 23.694", "Si 0.009 2.223 23.692", "Si 3.858 2.223 21.335", "Si 1.933 5.556 21.335", "Si -1.917 5.557 21.336", "Si 0.008 2.223 21.335", "Si 0.007 0.001 20.550", "Si 1.932 3.334 20.549", "Si -1.918 3.335 20.550", "Si 3.857 0.001 20.550", "Si 0.006 0.000 18.193", "Si 1.931 3.334 18.192", "Si -1.919 3.335 18.193", "Si 3.855 0.001 18.193", "Si 0.005 4.446 17.407", "Si 3.855 4.446 17.407", "Si 5.780 1.112 17.407", "Si 1.930 1.112 17.407", "Si 0.004 4.446 15.050", "Si 3.853 4.446 15.050", "Si 5.778 1.112 15.050", "Si 1.928 1.112 15.050", "Si 3.853 2.223 14.264", "Si 1.928 5.557 14.264", "Si -1.922 5.557 14.264", "Si 0.003 2.223 14.264", "Si 3.851 2.223 11.908", "Si 1.926 5.557 11.908", "Si -1.923 5.557 11.908", "Si 0.001 2.223 11.908", "Si -3.849 6.669 11.122", "Si 1.926 3.335 11.122", "Si -1.924 3.335 11.122", "Si 0.001 6.669 11.122", "Si 0.000 0.000 8.771", "Si 1.925 3.334 8.771", "Si -1.925 3.334 8.771", "Si 3.850 0.000 8.771", "Si 0.000 4.445 7.985", "Si 3.850 4.445 7.985", "Si 5.775 1.111 7.985", "Si 1.925 1.111 7.985", "H 0.000 4.445 6.500", "H 3.850 4.445 6.500", "H 5.775 1.111 6.500", "H 1.925 1.111 6.500", "Si -1.904 5.469 37.110", "Si 3.105 3.646 46.582", "Si 1.947 5.629 37.051", "Si 0.080 0.818 52.317", "Si -2.746 5.653 45.387", "Si -0.093 1.109 43.765", "Si 3.566 2.228 39.372", "Si 1.337 6.177 42.765", "Si 0.084 2.233 37.060", "Si -0.803 4.765 47.230", "Si 5.786 0.023 39.936", "Si 1.693 5.577 51.479", "Si 1.680 5.871 48.412", "Si 5.804 2.817 51.201", "Si 5.242 2.240 48.218", "Si 0.310 2.206 39.399", "Si -1.910 4.358 40.043", "H 4.906 2.483 52.315", "H 0.330 1.313 53.677", "H -1.383 5.410 53.483", "H 1.671 4.153 51.835", "O -0.533 3.471 40.025", "O -1.376 3.331 47.708", "O 0.215 6.229 51.703", "O 5.087 2.383 49.819", "O 5.704 0.724 47.874", "O -1.918 5.229 41.394", "O 1.965 5.642 38.703", "O 1.986 2.980 45.621", "O 3.679 0.086 42.663", "O 2.537 4.843 47.514", "O -1.851 5.404 44.061", "O 4.409 3.483 40.011", "O 1.441 4.862 43.708", "O 2.789 6.329 52.411", "O 1.941 2.199 39.789", "O 1.048 0.706 42.669", "O 3.819 2.529 47.499", "O 0.120 5.420 48.374", "O 1.867 5.801 41.282", "O -1.902 5.364 38.763", "O -1.954 5.821 46.794", "O -0.049 2.699 43.995", "O 4.413 0.911 39.868", "O 6.118 0.715 43.301", "O 4.131 4.284 45.526", "O 0.046 4.585 45.885", "O 2.169 5.783 49.944", "O -0.477 2.026 51.377", "O -1.619 4.412 51.168", "O 1.471 0.231 51.704", "O 7.172 0.895 39.934", "O 0.210 0.306 45.146"], "doped": ["Si 3.793 2.238 37.022", "Si -1.295 5.736 52.048", "Si -1.680 6.185 42.647", "Si 0.863 3.779 44.758", "Ge 0.059 4.460 36.260", "Si 3.844 4.454 36.245", "Si 5.794 1.190 36.287", "Si 1.940 1.028 36.248", "Si 0.030 4.442 33.855", "Si 3.863 4.448 33.874", "Si 5.794 1.129 33.903", "Si 1.943 1.070 33.876", "Si 3.860 2.217 33.101", "Si 1.945 5.574 33.091", "Si -1.905 5.533 33.069", "Si 0.027 2.212 33.093", "Si 3.863 2.219 30.743", "Si 1.944 5.564 30.735", "Si -1.909 5.545 30.719", "Si 0.019 2.217 30.737", "Si 0.018 -0.002 29.941", "Si 1.941 3.336 29.956", "Si -1.909 3.322 29.947", "Si 3.864 -0.001 29.947", "Si 0.014 -0.002 27.586", "Si 1.939 3.333 27.596", "Si -1.911 3.327 27.590", "Si 3.863 -0.001 27.590", "Si 0.013 4.443 26.808", "Si 3.863 4.442 26.806", "Si 5.787 1.107 26.800", "Si 1.938 1.112 26.805", "Si 0.011 4.443 24.449", "Si 3.861 4.443 24.448", "Si 5.785 1.109 24.444", "Si 1.936 1.111 24.448", "Si 3.860 2.221 23.659", "Si 1.935 5.554 23.661", "Si -1.915 5.556 23.663", "Si 0.010 2.222 23.661", "Si 3.858 2.222 21.302", "Si 1.933 5.555 21.303", "Si -1.917 5.556 21.305", "Si 0.008 2.222 21.303", "Si 0.008 -0.001 20.518", "Si 1.932 3.333 20.516", "Si -1.917 3.334 20.517", "Si 3.857 -0.001 20.517", "Si 0.006 0.000 18.160", "Si 1.931 3.333 18.159", "Si -1.919 3.334 18.160", "Si 3.856 -0.001 18.160", "Si 0.005 4.445 17.373", "Si 3.855 4.445 17.373", "Si 5.780 1.111 17.374", "Si 1.930 1.111 17.373", "Si 0.004 4.445 15.015", "Si 3.854 4.445 15.016", "Si 5.778 1.111 15.016", "Si 1.929 1.111 15.016", "Si 3.853 2.223 14.230", "Si 1.928 5.557 14.230", "Si -1.922 5.557 14.229", "Si 0.003 2.223 14.229", "Si 3.852 2.223 11.873", "Si 1.927 5.557 11.873", "Si -1.923 5.557 11.872", "Si 0.002 2.223 11.873", "Si -3.848 6.668 11.086", "Si 1.926 3.334 11.086", "Si -1.924 3.334 11.086", "Si 0.001 6.668 11.086", "Si 0.000 0.000 8.734", "Si 1.925 3.334 8.734", "Si -1.925 3.334 8.734", "Si 3.850 0.000 8.734", "Si 0.000 4.445 7.948", "Si 3.850 4.445 7.948", "Si 5.775 1.111 7.948", "Si 1.925 1.111 7.948", "H 0.000 4.445 6.463", "H 3.850 4.445 6.463", "H 5.775 1.111 6.463", "H 1.925 1.111 6.463", "Si -1.922 5.480 37.099", "Si 3.108 3.646 46.578", "Si 1.976 5.639 37.039", "Si 0.080 0.818 52.317", "Si -2.741 5.649 45.377", "Si -0.087 1.105 43.753", "Si 3.573 2.223 39.355", "Si 1.343 6.172 42.754", "Si 0.088 2.210 37.048", "Si -0.800 4.763 47.221", "Si 5.796 0.025 39.928", "Si 1.693 5.577 51.479", "Si 1.682 5.869 48.409", "Si 5.804 2.817 51.201", "Si 5.245 2.241 48.216", "Si 0.316 2.205 39.384", "Si -1.905 4.360 40.026", "H 4.906 2.483 52.315", "H 0.330 1.313 53.677", "H -1.383 5.410 53.483", "H 1.671 4.153 51.835", "O -0.524 3.480 39.994", "O -1.374 3.331 47.703", "O 0.215 6.229 51.703", "O 5.089 2.385 49.817", "O 5.706 0.724 47.873", "O -1.912 5.222 41.382", "O 1.991 5.650 38.690", "O 1.990 2.978 45.616", "O 3.684 0.079 42.652", "O 2.541 4.843 47.510", "O -1.848 5.398 44.050", "O 4.418 3.478 39.993", "O 1.448 4.859 43.699", "O 2.789 6.329 52.411", "O 1.949 2.200 39.774", "O 1.054 0.700 42.658", "O 3.821 2.529 47.496", "O 0.123 5.419 48.366", "O 1.872 5.797 41.271", "O -1.911 5.375 38.751", "O -1.949 5.820 46.784", "O -0.040 2.695 43.983", "O 4.418 0.906 39.853", "O 6.123 0.712 43.288", "O 4.135 4.281 45.520", "O 0.049 4.581 45.876", "O 2.168 5.781 49.943", "O -0.477 2.026 51.377", "O -1.619 4.412 51.168", "O 1.471 0.231 51.704", "O 7.175 0.904 39.939", "O 0.215 0.302 45.134"]}, "run_times": ["r²SCAN relaxation in our DFT code, 20 runs (137 to 138 atoms): 70 to 205 s each on 16 vCPUs (AMD EPYC, Intel Xeon).", "search of the dopant's sites with the learned potential PET-MAD (137 atoms): 610 s on 16 vCPUs (AMD EPYC).", "r²SCAN single point in our DFT code, 24 runs (2 to 137 atoms): 4 to 234 s each on 16 vCPUs (AMD EPYC).", "HSE06 single point in our DFT code, 10 runs (137 atoms): 67 to 164 s each on 16 vCPUs (AMD EPYC).", "r²SCAN relaxation in our DFT code, 4 runs (548 atoms): 217 to 942 s each on 32 vCPUs (AMD EPYC).", "r²SCAN single point in our DFT code, 4 runs (548 atoms): 180 to 696 s each on 32 vCPUs (AMD EPYC).", "r²SCAN band edges of a bulk crystal in our DFT code, 2 runs (2 atoms): 4 to 5 s each on 16 vCPUs (AMD EPYC).", "HSE06 band edges of a bulk crystal in our DFT code (2 atoms): 6 s on 16 vCPUs (AMD EPYC)."]}